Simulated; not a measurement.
{"molecule": "VI", "what": "The cross section and rate for the ionisation of vanadium monoiodide by electrons, with its polarisability, in the gas", "formula": "IV", "about": "Each species is calculated as one molecule in vacuum, in its lowest form found. Molecules are chosen to fill series, and some have never been made.", "series": ["The ions of MI, in the gas", "The ions of VX, in the gas", "The ions of VIₙ, in the gas"], "method": {"structure": "The lowest form found of the neutral, a quintet, from starts that the learned potential OrbMol-v2 proposed. It was relaxed in ωB97X-D3(BJ), in PySCF.", "cross_section": "The binary-encounter-Bethe (BEB) model of Kim and Rudd (Phys. Rev. A 50, 3954), a formula with no fitted constant, on the binding and kinetic energies of Hartree–Fock orbitals from PySCF 2.15.1. Those are in def2-TZVP. The level with the largest share (71%) of the orbital that ωB97X-D3(BJ)'s ion lacks is moved to ωB97M-V's vertical ionisation energy, as is any that lies above that, and the others keep Hartree–Fock's energies, which are often too deep. The rates depend strongly on those levels, so they're rougher than the peak. It's the total over all the ions that a collision gives, but leaves out excitation followed by autoionisation. Orbitals of like energies are listed together. Atoms beyond Ne have that basis uncontracted, and SBKJC core potentials, after Huo and Kim (Chem. Phys. Lett. 319, 576). Ionisation from those cores is left out.", "on_G₀W₀'s_levels": "The same sum, on ωB97X-D3(BJ)'s orbitals in that basis, with their binding energies from PySCF's G₀W₀ (density-fitted, by analytic continuation), and with no level moved. Each estimates a band of the photoelectron spectrum, without spin–orbit coupling, though beyond about 20 eV a real band often breaks up into satellites. Levels that DFT puts deeper than 40 eV only keep DFT's energies, and are marked so. A level's make-up is Löwdin's, in the free atoms' orbitals. Each spin has levels of its own, which only roughly stand for the ion's multiplets.", "dipole_and_polarisability": "ωB97M-V without its VV10 term, in PySCF, with all electrons in x2c-TZVPPall and diffuse functions. The polarisability is the electronic part alone, from the dipole in small static fields."}, "checks_against_measurements": ["On 1 measured peak cross section of a transition metal's compound, BEB on Hartree–Fock's levels is off by 0.30 Å² (2.0%), but that is too few to judge. BEB on G₀W₀'s levels is off by 9.7%.", "The rates, and the cross sections away from the peak, aren't checked.", "On 23 measured first photoelectron bands of transition metals' compounds (mostly closed shells), G₀W₀ is off by a mean of 0.25 eV (2.6%) and at most 0.7 eV, which passes the limit of 5% that was set beforehand. Their deeper levels aren't checked.", "On 16 measured polarisabilities (of hydrides, halides, three metallocenes and OsO4), ωB97M-V is off by a mean of 0.31 Å³ (3.6%), which passes the limit of 6% that was set beforehand, as do its trends. It had no case like this one, so this counts as unchecked."], "doubts": ["Some of these results are doubtful; see the notes after them."], "vertical_ionisation_energy_eV": {"ωB97M-V": 7.34, "PBE0-D3(BJ)": 7.36, "r²SCAN-D4": 7.28, "B2GP-PLYP-D3(BJ)": 7.21, "CCSD(T)": 7.25}, "Hartree–Fock_orbitals_[binding_eV,kinetic_eV,electrons]": [[7.3, 13.6, 1, "moved to the ionisation energy"], [9.4, 17.7, 2], [9.6, 12.6, 2], [10.6, 15.4, 1], [11.1, 15.3, 1], [14.3, 122.3, 3, "moved to the ionisation energy"], [23.2, 10.7, 2], [51.8, 73.7, 3], [59.4, 74.4, 3], [85.0, 40.5, 1], [91.3, 40.8, 1]], "BEB_cross_section_Å²": {"8 eV": 0.24, "10 eV": 1.21, "12 eV": 2.92, "15 eV": 5.26, "20 eV": 7.87, "30 eV": 10.4, "50 eV": 11.5, "70 eV": 11.2, "100 eV": 10.3, "200 eV": 7.73, "500 eV": 4.43, "1000 eV": 2.67}, "its_peak": {"eV": 50, "Å²": 11.5}, "BEB_rate_coefficient_for_Maxwellian_electrons_m³_per_s": {"kT = 3 eV": {"with_the_methods'_highest_and_lowest_ionisation_energies": [7.8e-15, 8e-15]}, "kT = 5 eV": {"with_the_methods'_highest_and_lowest_ionisation_energies": [3.5e-14]}}, "on_G₀W₀'s_levels": {"G₀W₀_levels_[binding_eV,kinetic_eV,electrons,make-up]": [[7.4, 52.9, 1, "55% V 4s, 44% V 3d"], [8.1, 65.4, 2, "58% I 5p, 40% V 3d"], [9.0, 13.1, 2, "96% I 5p"], [9.3, 119.9, 1, "99% V 3d"], [9.6, 65.2, 2, "58% V 3d, 41% I 5p"], [9.9, 16.4, 1, "86% I 5p"], [10.1, 20.6, 1, "81% I 5p"], [19.6, 11.0, 2, "94% I 5s"], [45.2, 72.9, 3, "100% V 3p", "DFT's"], [49.1, 73.6, 3, "100% V 3p", "DFT's"], [72.9, 40.1, 1, "100% V 3s", "DFT's"], [76.4, 40.4, 1, "100% V 3s", "DFT's"]], "BEB_cross_section_Å²": {"8 eV": 0.052, "10 eV": 0.829, "12 eV": 2.4, "15 eV": 4.41, "20 eV": 6.73, "30 eV": 9.32, "50 eV": 10.7, "70 eV": 10.7, "100 eV": 9.99, "200 eV": 7.65, "500 eV": 4.43, "1000 eV": 2.67}, "its_peak": {"eV": 58, "Å²": 10.8}, "BEB_rate_coefficient_for_Maxwellian_electrons_m³_per_s": {"kT = 2 eV": 1.1e-15, "kT = 3 eV": 6.3e-15, "kT = 5 eV": 2.9e-14, "kT = 10 eV": 1.1e-13}, "agreement": "Its first level, at 7.43 eV, is 1% above ωB97M-V's vertical ionisation energy without its spin–orbit shift. Its peak is 7% below that on Hartree–Fock's levels, and its rate at kT = 3 eV is 20% below theirs."}, "in_ωB97M-V": {"dipole_moment_D": 5.19, "mean_polarisability_Å³": 14.4}, "atoms_in_ωB97X-D3(BJ)_Å": "V 0.000 0.000 0.000; I 0.535 0.895 2.336", "notes_on_the_results": {"doubts": ["Hartree–Fock's electronic state is only partly like DFT's, so the sum on its levels is rougher than usual.", "The lowest state of VI⁺ at the neutral's structure differs from the neutral's by more than one electron's orbital, so a spectrum's first strong band may be another's."]}, "run_times": ["ωB97X-D3(BJ) relaxations of a neutral species, with its vibrations, and its single points in four functionals and with spin–orbit coupling, and its ions at that structure, its Hartree–Fock orbitals and its dipole in small fields, in PySCF (2 atoms): 553 s on 4 vCPUs (AMD EPYC).", "ωB97X-D3(BJ) single points of a neutral and its cation, with the neutral's Hartree–Fock orbitals and G0W0 levels, in PySCF (2 atoms): 71 s on 4 vCPUs (AMD EPYC)."]}